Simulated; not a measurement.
{"formula": "LaRh2Ga2", "space_group": "I4/mmm", "property": "Bader charges", "method": {"name": "r²SCAN, with Bader's analysis of the density", "program": "our DFT code", "known_error": "In our tests on over 100 crystals, our DFT code's and VASP's mean charges of an element differed by 0.01 e in the median, and by about 0.3 e at most, in perchlorates, where our DFT code's match a calculation with all the electrons."}, "notes": ["A Bader charge is not an oxidation state: in a salt it's usually smaller, and in an alloy it also counts how the atoms share the space.", "Our own script averages the atoms' charges, and gives any maximum of the density on a bond between two like atoms of a non-metal or metalloid to those atoms.", "Electrons between the atoms, as in an electride, count as an atom's unless the density has a maximum there."], "values": {"mean_charges_e": {"La": 1.59, "Rh": -0.84, "Ga": 0.04}, "mean_basin_volumes_Å3": {"La": 21.6, "Rh": 20.3, "Ga": 16.0}}, "structure": {"cell": {"a": 4.313, "c": 10.117}, "sites": [["La", "2a", 0, 0, 0], ["Rh", "4d", 0, 0.5, 0.25], ["Ga", "4e", 0, 0, 0.3677]], "relaxed_in": "r²SCAN", "starting_structure": "a calculated one from the Alexandria database"}, "ground_state": {"method": "r²SCAN", "program": "our DFT code", "energy_above_hull_meV_per_atom": 0, "magnetic_order": "none"}, "run_times": {"this_property": ["Our DFT code, r²SCAN single point with Bader charges (5 atoms, 972 k-points): 20 s on 4 vCPUs (AMD EPYC)."]}}